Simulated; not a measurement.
{"formula": "MgHgSi2P4", "space_group": "I-4", "property": "point defect", "of": {"defect": "Co on Mg's site"}, "method": {"name": "HSE06 supercell at one k-point, with the atoms held where r²SCAN left them after a search in PBEsol, and corrected for its size", "program": "VASP 6.6.1, with our DFT code for the band gap and the permittivities, and pydefect 0.10.1 for the correction", "known_error": "Twelve levels of V to Ni in five semiconductors, none an oxide or halide, lay 0.2 eV too near the valence band on average and up to 0.75."}, "notes": ["Charges from +3 to −3 were calculated, in a supercell of 48 atoms whose images lie 10.4 Å apart. There, at one mean-value k-point, away from Γ, VASP relaxed 35 defect structures with PBEsol, and then, with r²SCAN, the best at each charge that the defect held. A relaxation stops, often at its first step in the second functional, once it is predicted to gain under 4 meV more in the first or 8 meV in the second, and that gain is counted. One that runs out of steps may have up to 50 meV left. The size correction (after Kumagai and Oba) uses a static permittivity of 12.2 to 13.0 by axis.", "VASP then ran HSE06 on six of the defect's structures and on the perfect cell, with the atoms held. Those are the states that were stable in r²SCAN or might become so, with any other spin that lay lowest in PBEsol but that neither of the two could hold, and the hybrid hasn't tested any other charge. The valence-band top is the perfect cell's highest level, moved by r²SCAN's step from its k-point to the true top, and the gap of 2.2 eV is HSE06's by our DFT code. These values leave out spin–orbit coupling, which hardly changes the ground state's gap.", "Where Co has a partly filled d or f shell, its levels are less sure, since its structures and spins come from semilocal functionals, and a hybrid too can misplace such a shell.", "Only the nearest neighbours are listed, so longer bonds may be left out.", "The remaining notes are on the crystal's structure and ground state.", "The gap in r²SCAN is typically 20 to 30% too narrow, by our tests."], "caution": "Some of these results are doubtful; see the notes after them.", "values": {"host_band_gap_eV": 2.2, "stable_charges": null, "transition_levels": [{"charges": "+1/0", "above_valence_band_eV": null, "below_conduction_band_eV": null}, {"charges": "0/-1", "above_valence_band_eV": 1.72, "below_conduction_band_eV": 0.48}]}, "structure": {"cell": {"a": 5.675, "c": 10.427}, "sites": [["Mg", "2a", 0, 0, 0], ["Hg", "2c", 0, 0.5, 0.25], ["Si", "2b", 0, 0, 0.5], ["Si", "2d", 0, 0.5, 0.75], ["P", "8g", 0.2064, 0.7467, 0.6231]], "relaxed_in": "r²SCAN", "starting_structure": "a calculated one from the Open Quantum Materials Database"}, "ground_state": {"method": "r²SCAN", "program": "our DFT code", "energy_above_hull_meV_per_atom": 0, "magnetic_order": "none"}, "notes_on_the_results": {"notes": ["A carrier is widely spread in the hybrid. In so small a cell its exchange with itself and the size correction then make its level too deep, so that isn't settled.", "As the Fermi level rises through the gap, the defect's charge seems to go from +1 to 0, then −1. (+1/0) isn't settled, and came out 0.01 eV above the valence-band top and 2.19 eV below the conduction-band bottom. (0/−1) lies 1.72 eV above the valence-band top and 0.48 eV below the conduction-band bottom.", "Counting from the valence-band top, the study from r²SCAN's energies, in the same gap, has (+1/0) at 0.30 eV; (0/−1) at 1.50 eV.", "At a charge of +1, with two unpaired electrons and 88% of the atoms' spin on one Co, it has 4 P at 2.33 Å, where Mg had 4 P at 2.53 Å. At a charge of 0, with three unpaired electrons and 93% of the atoms' spin on one Co, it has 4 P at 2.36 Å, where Mg had 4 P at 2.53 Å. At a charge of −1, with two unpaired electrons and 96% of the atoms' spin on one Co, it has 4 P at 2.29 to 2.36 Å, where Mg had 4 P at 2.53 Å.", "At a charge of +1 a carrier has a wide orbital, which in so small a cell gains up to 0.13 eV too much by exchange with itself, so it may be bound that much less."]}, "run_times": {"this_property": ["Our DFT code, r²SCAN single point (8 atoms, 4×4×4 k-mesh): 7 s on 4 vCPUs (AMD EPYC).", "Our DFT code, HSE06 single point with band energies (8 atoms, 4×4×4 k-mesh, bands at 6 k-points): 59 s on 16 vCPUs (AMD EPYC).", "Our DFT code, r²SCAN single point with band energies (8 atoms, 5×5×5 k-mesh, bands at 4 k-points): 7 s on 4 vCPUs (AMD EPYC).", "Our DFT code, r²SCAN DFPT Γ-point phonons, permittivity and Born charges with their ground state (8 atoms, 5×5×5 k-mesh, further k-points of its own for the field's response): 32 s on 16 vCPUs (AMD EPYC).", "pydefect, finite-size charge corrections, 43 runs: 2 to 3 s each on 4 vCPUs, summing to 90 s.", "Its runs, timed or not, include those on the perfect crystal, and the semilocal search for the defect's structures."]}}